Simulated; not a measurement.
{"material": "amorphous SiO₂/largely crystalline HfO₂ with an oxide layer of 50% Ba and 50% Bi", "family": "dipole layers between amorphous silica and largely crystalline hafnia", "design": {"dopant": "Ba", "codopant": "Bi", "share": 50}, "added_cations_1e14_per_cm2": {"Ba": 3.63, "Bi": 3.63}, "method": "Learned potentials made this structure. NEP89 quenched the two films, and PET-MAD relaxed them, and then, with every mass set to 25 u, melted the middle of the stack at 5000 K, held it at 3200 K for 4.5 ps, cooled it to 1400 K in 9 ps and then to 100 K, and relaxed it. r²SCAN at 500 eV (PAW, Γ point, dipole correction) then relaxed it for up to 12 steps, towards 0.12 eV/Å. Atoms tagged 0 stayed where the potentials put them, and those tagged 2 moved as one body. The undoped stacks' and crystalline oxides' values were calculated beforehand in the DFT code, with the same PAW files. A threshold shift is the vacuum step of a blank, which is the same stack with a layer of HfO₂, less this stack's.", "check_against_measurements": "This method missed its check: for six elements, differences between mean shifts were 0.32 V off, where 0.25 was allowed and predicting no change gives 0.44. That supports a large change's direction, and not its size. The other quantities are unchecked. No measured shift was compared for Ba. No measured shift was compared for Bi.", "limits": "There is no silicon channel, gate metal or fixed charge, and the layer was put at the interface by hand. The potentials have no explicit long-range electrostatics. PET-MAD's energies favour large dipoles more than r²SCAN's do, so it probably exaggerates differences between layers. The slab's free faces can set its gap. The melt's height is fixed by an assumed volume for each oxide, which the added thickness mostly repeats.", "note": "This is one small glass. Its step scatters from glass to glass by 0.6 to 1.2 V, depending on the layer, so only the mean of many is a prediction. A state's shares are as the DFT code divides it among the atoms, and another division would give other shares.", "zero_of_the_shifts": "The blank only adds HfO₂ to HfO₂, which should shift nothing, yet its vacuum step lies 0.26 ± 0.05 V from that of the stack with no layer, for an unknown cause. So the zero of these shifts is unsure by about that much, and those from the blank were mostly more negative than the measured ones.", "threshold_shift_of_all_cells_V": {"mean": -1.156, "standard_error": 0.077, "cells": 127, "mean_from_the_stack_with_no_layer": -0.893}, "r2SCAN": {"vacuum_step_hafnia_less_silica_eV": -0.109, "slab_gap_eV": 3.44, "highest_filled_state_shares": {"O": 0.95, "Si": 0.0, "Hf": 0.05, "Bi": 0.0, "Ba": 0.0}, "lowest_empty_state_shares": {"O": 0.47, "Si": 0.02, "Hf": 0.03, "Bi": 0.45, "Ba": 0.02}, "threshold_shift_V": -1.435, "largest_force_left_eV_per_angstrom": 0.036, "dopants": {"Ba": {"effective_coordination_number": 5.37, "oxygen_bond_angstrom": 2.702, "share_of_its_oxygens_on_Si": 0.62, "share_of_its_oxygens_on_Hf": 0.43}, "Bi": {"effective_coordination_number": 3.53, "oxygen_bond_angstrom": 2.166, "share_of_its_oxygens_on_Si": 0.4, "share_of_its_oxygens_on_Hf": 0.67}}, "Si_O_Si_bridges": 42, "oxygens_on_one_Si": 12, "O_O_bonds": 0}, "structure_from_the_learned_potentials": {"cell_angstrom": [10.5, 10.5, 30.0], "elements": "O Si Si Si O O O Si O O O O O O O Si O O Si Si O O Si O O Si O O Si O Si O Si O Si O O O Si O O O O O Si Si O O O Si O O O O Si O O Si O O O O O Si O Si O Si Si Si O O O O O Hf O Hf O O Hf Hf Hf Hf Hf O O O Hf O O O O Hf O Hf O O O O O O O O O O O O O Hf O Hf Hf O Hf Hf O O O O Hf Hf O O O Hf O O Hf O Hf Hf Hf O O O Hf O O O O Hf O O Bi O O Bi O Bi O O Ba Bi O Ba Ba O Ba O O O", "tags": "111010100110101011000100100011101000011111101111011010101000010100111010111121111111212121222221221212221222122122211111211122211122221122122121111111111111111111", "positions_angstrom": [[9.693, 7.412, 14.644], [5.469, 9.62, 9.929], [3.04, 5.662, 10.624], [6.634, 8.382, 7.602], [3.252, 9.453, 11.919], [3.826, 2.789, 8.917], [5.252, 0.674, 9.758], [9.465, 2.589, 8.369], [0.504, 2.255, 7.906], [0.397, 3.397, 11.412], [2.054, 5.878, 9.308], [0.215, 10.23, 7.863], [3.463, 7.098, 11.176], [9.564, 5.928, 6.182], [4.06, 8.915, 9.475], [0.152, 10.073, 6.228], [1.832, 7.531, 14.224], [5.943, 2.909, 10.626], [8.408, 1.641, 5.933], [4.251, 2.934, 7.377], [5.741, 6.997, 7.604], [0.57, 9.375, 15.662], [5.97, 5.375, 7.524], [7.142, 5.053, 6.461], [6.458, 5.22, 11.802], [5.689, 0.572, 6.195], [8.088, 7.968, 7.058], [10.138, 7.206, 8.492], [0.495, 8.436, 14.299], [0.115, 5.256, 13.32], [5.895, 4.496, 10.447], [8.391, 1.663, 7.567], [4.565, 2.076, 10.238], [6.766, 9.087, 9.044], [2.854, 0.858, 6.24], [1.548, 0.157, 5.568], [4.211, 0.313, 5.525], [1.121, 0.693, 10.064], [0.763, 6.834, 9.599], [3.619, 9.448, 15.852], [4.357, 4.903, 10.301], [8.104, 5.434, 13.98], [2.234, 4.986, 11.84], [4.683, 4.481, 7.078], [9.634, 5.778, 14.495], [4.719, 9.188, 12.705], [6.683, 8.185, 18.94], [9.095, 2.24, 9.887], [3.076, 2.492, 6.315], [4.866, 10.469, 15.354], [0.006, 6.093, 10.838], [6.43, 4.784, 8.96], [1.424, 8.286, 10.079], [9.149, 4.119, 7.973], [7.426, 4.444, 12.891], [2.651, 0.53, 7.851], [4.833, 7.861, 13.585], [9.586, 7.378, 6.959], [9.504, 0.503, 5.534], [8.792, 3.213, 5.534], [6.974, 1.133, 5.344], [3.679, 2.02, 11.54], [6.045, 9.573, 6.689], [2.966, 8.51, 10.607], [5.433, 1.809, 7.231], [8.686, 4.574, 6.479], [9.504, 1.293, 12.272], [9.451, 2.61, 11.424], [0.616, 4.942, 11.856], [1.196, 0.878, 8.484], [8.526, 3.826, 11.909], [10.424, 8.464, 6.062], [8.273, 2.69, 21.059], [1.747, 3.48, 18.619], [1.245, 2.628, 21.014], [8.109, 6.584, 19.345], [10.1, 1.334, 22.841], [2.934, 3.822, 20.313], [4.881, 8.083, 21.02], [8.341, 7.887, 21.039], [1.878, 9.425, 17.237], [10.015, 3.842, 20.518], [10.13, 9.215, 20.385], [6.811, 9.346, 20.605], [6.6, 5.113, 24.229], [1.187, 5.051, 20.703], [4.851, 9.065, 24.594], [4.849, 3.199, 20.913], [4.852, 7.697, 23.123], [6.922, 3.411, 18.512], [3.096, 3.862, 22.644], [6.6, 6.58, 22.835], [10.103, 3.862, 22.646], [10.1, 5.111, 24.232], [3.098, 1.333, 22.838], [5.759, 4.936, 17.461], [4.847, 3.815, 24.594], [1.353, 9.061, 24.595], [4.913, 6.742, 17.277], [10.099, 6.581, 22.839], [6.216, 10.149, 16.127], [1.352, 3.814, 24.606], [1.349, 1.004, 24.656], [8.35, 1.008, 24.655], [8.436, 10.289, 20.01], [8.346, 6.259, 24.653], [6.607, 3.86, 22.646], [4.851, 1.006, 24.648], [9.937, 2.454, 19.0], [4.85, 2.447, 23.122], [6.607, 9.11, 22.64], [1.148, 1.39, 19.239], [1.349, 7.696, 23.121], [1.349, 6.258, 24.653], [8.351, 7.698, 23.121], [1.122, 6.508, 19.295], [5.071, 4.488, 15.597], [1.152, 7.781, 20.825], [6.694, 3.221, 13.659], [7.698, 5.764, 17.404], [10.1, 10.358, 24.226], [3.366, 10.123, 20.713], [5.317, 0.175, 20.609], [5.992, 5.682, 19.542], [3.102, 6.582, 22.839], [6.602, 10.361, 24.225], [10.102, 9.11, 22.639], [1.262, 10.462, 20.764], [6.716, 3.896, 20.532], [9.772, 7.722, 18.916], [1.349, 2.449, 23.13], [8.352, 2.451, 23.128], [3.099, 10.358, 24.225], [8.355, 3.816, 24.605], [3.199, 5.873, 19.556], [8.328, 5.185, 20.726], [3.099, 5.11, 24.23], [6.604, 1.332, 22.836], [2.172, 1.103, 17.356], [4.852, 6.258, 24.656], [8.353, 9.064, 24.596], [4.555, 7.301, 19.19], [3.099, 9.11, 22.638], [1.868, 7.466, 17.597], [4.691, 3.134, 14.039], [10.118, 5.042, 15.819], [4.468, 1.574, 15.595], [2.662, 3.117, 16.819], [3.439, 9.158, 18.937], [3.65, 7.2, 15.222], [0.406, 10.04, 18.477], [3.154, 1.457, 19.821], [5.416, 1.263, 18.327], [9.027, 3.913, 17.319], [4.254, 3.607, 18.096], [1.64, 1.043, 12.575], [8.453, 8.92, 16.764], [0.213, 9.247, 12.961], [9.472, 9.747, 10.783], [9.928, 5.192, 18.8], [4.886, 10.46, 13.7], [5.816, 9.226, 11.482]]}, "structure_after_r2SCAN": {"cell_angstrom": [10.5, 10.5, 30.0], "elements": "O Si Si Si O O O Si O O O O O O O Si O O Si Si O O Si O O Si O O Si O Si O Si O Si O O O Si O O O O O Si Si O O O Si O O O O Si O O Si O O O O O Si O Si O Si Si Si O O O O O Hf O Hf O O Hf Hf Hf Hf Hf O O O Hf O O O O Hf O Hf O O O O O O O O O O O O O Hf O Hf Hf O Hf Hf O O O O Hf Hf O O O Hf O O Hf O Hf Hf Hf O O O Hf O O O O Hf O O Bi O O Bi O Bi O O Ba Bi O Ba Ba O Ba O O O", "tags": "111010100110101011000100100011101000011111101111011010101000010100111010111121111111212121222221221212221222122122211111211122211122221122122121111111111111111111", "positions_angstrom": [[9.417, 7.539, 14.534], [5.469, 9.677, 9.908], [2.991, 5.72, 10.634], [6.634, 8.382, 7.602], [3.215, 9.536, 11.827], [3.826, 2.789, 8.917], [5.294, 0.736, 9.723], [9.465, 2.589, 8.369], [0.504, 2.255, 7.906], [0.307, 3.589, 11.412], [1.974, 5.896, 9.351], [0.215, 10.23, 7.863], [3.478, 7.165, 11.109], [9.564, 5.928, 6.182], [4.078, 8.973, 9.418], [0.152, 10.073, 6.228], [1.482, 7.925, 13.911], [5.86, 2.962, 10.682], [8.408, 1.641, 5.933], [4.251, 2.934, 7.377], [5.741, 6.997, 7.604], [0.068, 9.734, 15.309], [5.97, 5.375, 7.524], [7.142, 5.053, 6.461], [6.355, 5.313, 11.763], [5.689, 0.572, 6.195], [8.088, 7.968, 7.058], [10.138, 7.206, 8.492], [0.055, 8.655, 14.063], [0.04, 5.352, 13.396], [5.823, 4.54, 10.432], [8.391, 1.663, 7.567], [4.524, 2.088, 10.249], [6.766, 9.087, 9.044], [2.854, 0.858, 6.24], [1.548, 0.157, 5.568], [4.211, 0.313, 5.525], [1.089, 0.725, 10.054], [0.733, 6.916, 9.636], [3.067, 9.85, 15.585], [4.275, 4.922, 10.261], [7.967, 5.487, 13.953], [2.193, 5.134, 11.914], [4.683, 4.481, 7.078], [9.457, 5.921, 14.475], [4.662, 9.384, 12.666], [5.755, 8.621, 18.706], [9.084, 2.312, 9.897], [3.076, 2.492, 6.315], [4.331, 10.867, 15.195], [-0.027, 6.262, 10.916], [6.43, 4.784, 8.96], [1.438, 8.361, 10.005], [9.149, 4.119, 7.973], [7.258, 4.505, 12.89], [2.651, 0.53, 7.851], [4.773, 8.099, 13.595], [9.586, 7.378, 6.959], [9.504, 0.503, 5.534], [8.792, 3.213, 5.534], [6.974, 1.133, 5.344], [3.574, 2.003, 11.498], [6.045, 9.573, 6.689], [2.966, 8.574, 10.539], [5.433, 1.809, 7.231], [8.686, 4.574, 6.479], [9.492, 1.438, 12.294], [9.402, 2.743, 11.443], [0.563, 5.1, 11.922], [1.196, 0.878, 8.484], [8.364, 3.858, 11.928], [10.424, 8.464, 6.062], [7.378, 3.177, 20.773], [0.918, 3.95, 18.313], [0.315, 3.098, 20.711], [7.218, 7.069, 19.069], [9.178, 1.836, 22.567], [2.021, 4.309, 20.077], [3.944, 8.577, 20.744], [7.45, 8.395, 20.765], [1.243, 9.871, 16.979], [9.105, 4.312, 20.26], [9.254, 9.69, 20.115], [5.919, 9.821, 20.318], [5.678, 5.615, 23.955], [0.285, 5.531, 20.46], [3.93, 9.567, 24.32], [3.942, 3.698, 20.631], [3.93, 8.199, 22.849], [6.093, 3.886, 18.273], [2.174, 4.364, 22.369], [5.678, 7.083, 22.561], [9.182, 4.364, 22.372], [9.178, 5.613, 23.958], [2.176, 1.835, 22.564], [4.993, 5.368, 17.198], [3.925, 4.318, 24.32], [0.431, 9.564, 24.321], [4.076, 7.159, 17.035], [9.177, 7.083, 22.565], [5.59, 10.722, 16.151], [0.43, 4.317, 24.332], [0.427, 1.506, 24.382], [7.428, 1.51, 24.381], [7.554, 10.718, 19.614], [7.425, 6.762, 24.379], [5.685, 4.362, 22.372], [3.929, 1.508, 24.374], [9.064, 2.934, 18.654], [3.929, 2.949, 22.848], [5.686, 9.612, 22.366], [0.302, 1.863, 18.907], [0.428, 8.198, 22.846], [0.427, 6.76, 24.379], [7.429, 8.2, 22.847], [0.238, 6.968, 19.042], [4.494, 4.96, 15.264], [0.268, 8.269, 20.552], [6.402, 3.404, 13.702], [6.898, 6.23, 17.14], [9.178, 10.86, 23.952], [2.488, 10.605, 20.459], [4.428, 0.661, 20.382], [5.121, 6.149, 19.27], [2.18, 7.084, 22.565], [5.681, 10.864, 23.951], [9.18, 9.613, 22.365], [0.36, 10.947, 20.444], [5.816, 4.405, 20.279], [8.912, 8.193, 18.651], [0.428, 2.951, 22.856], [7.43, 2.953, 22.854], [2.177, 10.86, 23.951], [7.433, 4.318, 24.33], [2.336, 6.301, 19.338], [7.43, 5.69, 20.476], [2.177, 5.613, 23.956], [5.682, 1.835, 22.561], [1.385, 1.579, 17.027], [3.93, 6.76, 24.382], [7.432, 9.567, 24.322], [3.66, 7.754, 18.933], [2.178, 9.612, 22.364], [1.109, 7.935, 17.434], [4.328, 3.484, 13.754], [9.865, 5.219, 15.854], [3.785, 1.951, 15.206], [1.802, 3.627, 16.489], [2.644, 9.686, 18.648], [3.257, 7.446, 14.946], [-0.369, 10.491, 18.101], [2.265, 1.935, 19.553], [4.537, 1.775, 18.113], [8.231, 4.336, 17.078], [3.437, 4.097, 17.698], [1.522, 0.962, 12.635], [7.923, 9.651, 16.621], [-0.29, 9.328, 12.671], [9.237, 9.98, 10.584], [9.038, 5.646, 18.57], [4.711, 10.699, 13.594], [5.797, 9.358, 11.475]]}, "run_times": ["melt and quench of 2 cells with the learned potential PET-MAD, 64 runs (162 atoms): 2,281 to 5,493 s each on 4 vCPUs (AMD EPYC, Intel Xeon).", "r²SCAN relaxation, 128 runs (162 atoms): 98 to 1,058 s each on 16 vCPUs (AMD EPYC, Intel Xeon).", "HSE06 single point, 4 runs (162 atoms): 398 to 1,083 s each on 16 vCPUs (AMD EPYC, Intel Xeon)."]}